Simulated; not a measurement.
{"series": "A free film of ZrO2 with faces that come from the fluorite cube's {110}, 8 layers of cations thick, at its crystal's own lattice, with 3 × (O added as a peroxide) on each face of the cell", "what_changes": "the phase and its face", "about": "These values are gathered from the members' own records, and the series may have further members that aren't given here. A pair of members is compared in the methods that have both. The methods disagree on it if two put it in opposite orders, each by more than any stated margin, and it's otherwise too close to tell if one is within that margin. Signs are counted likewise. A percentage is null where the mean size is within the margin. Agreement between methods doesn't show that they're right.", "quantities": [{"quantity": "the mean surface energy of its two faces, against free O2 at 0 K, in J/m²", "methods_and_checks": ["Single points, in VASP unless another code is named, on r²SCAN+rVV10 structures that the learned potential PET-MAD searched, at 0 K with static nuclei. One-shot HSE06 is HSE06's energy and levels on r²SCAN+rVV10's orbitals, without self-consistency. It hasn't been checked against measurements. A search with twice the effort, from another seed, found a lower form, by over 0.02 J/m², in 3 of 34 films with an ending or moved ions that keep their phase. The largest gain was 0.09 J/m², or 8% of their mean surface energy. The records give the forms so found, but a film with no such start may have missed as much."], "members": [{"member": "monoclinic (P2₁/c), (-101)", "r²SCAN+rVV10": 2.17, "r²SCAN": 2.068, "PBEsol": 1.77, "LDA": 1.633, "one-shot HSE06": 2.12}, {"member": "monoclinic (P2₁/c), (011)", "r²SCAN+rVV10": 2.291, "r²SCAN": 2.22, "PBEsol": 1.889, "LDA": 1.714, "one-shot HSE06": 2.334}, {"member": "monoclinic (P2₁/c), (110)", "r²SCAN+rVV10": 2.237, "r²SCAN": 2.161, "PBEsol": 1.844, "LDA": 1.651, "one-shot HSE06": 2.221}, {"member": "polar orthorhombic (Pca2₁), (011)", "note": "Its faces have over 11 μC/cm² of uncancelled charge. The bare film that its change counts from is only metastable, 0.37 J/m² over one that has left the phase, in r²SCAN+rVV10."}, {"member": "polar orthorhombic (Pca2₁), (101)", "note": "Its faces have over 11 μC/cm² of uncancelled charge. The bare film that its change counts from is only metastable, 0.24 J/m² over one that has left the phase, in r²SCAN+rVV10."}, {"member": "polar orthorhombic (Pca2₁), (110)", "r²SCAN+rVV10": 2.334, "r²SCAN": 2.233, "PBEsol": 1.903, "LDA": 1.715, "one-shot HSE06": 2.262}, {"member": "tetragonal (P4₂/nmc), (100)", "note": "A film that we count as having left this phase is 0.17 J/m² lower in r²SCAN+rVV10. Any faces with which it leaves its phase are passed over, so its faces needn't be those that it has at other thicknesses.", "r²SCAN+rVV10": 2.318, "r²SCAN": 2.206, "PBEsol": 1.912, "LDA": 1.793, "one-shot HSE06": 2.239}, {"member": "tetragonal (P4₂/nmc), (112)", "note": "The bare film that its change counts from is only metastable, 0.11 J/m² over one that has left the phase, in r²SCAN+rVV10.", "r²SCAN+rVV10": 2.23, "r²SCAN": 2.119, "PBEsol": 1.829, "LDA": 1.714, "one-shot HSE06": 2.169}], "agreement": {"margin": 0.02, "all methods": {"on_each_member's_sign": {"agree": 6, "disagree": 0}, "on_each_pair's_order": {"agree": 7, "disagree": 4, "too_close_to_tell": 4}}, "r²SCAN against r²SCAN+rVV10": {"on_each_member's_sign": {"agree": 6, "disagree": 0}, "on_each_pair's_order": {"agree": 11, "disagree": 0, "too_close_to_tell": 4}, "mean_difference": -0.0955, "mean_absolute_difference_as_percent_of_the_mean_size": 4.2, "mean_absolute_difference_in_changes_between_members_as_percent_of_their_mean_size": 27.3}, "PBEsol against r²SCAN+rVV10": {"on_each_member's_sign": {"agree": 6, "disagree": 0}, "on_each_pair's_order": {"agree": 12, "disagree": 0, "too_close_to_tell": 3}, "mean_difference": -0.405, "mean_absolute_difference_as_percent_of_the_mean_size": 17.9, "mean_absolute_difference_in_changes_between_members_as_percent_of_their_mean_size": 18.4}, "LDA against r²SCAN+rVV10": {"on_each_member's_sign": {"agree": 6, "disagree": 0}, "on_each_pair's_order": {"agree": 9, "disagree": 0, "too_close_to_tell": 6}, "mean_difference": -0.56, "mean_absolute_difference_as_percent_of_the_mean_size": 24.7, "mean_absolute_difference_in_changes_between_members_as_percent_of_their_mean_size": 64.9}, "one-shot HSE06 against r²SCAN+rVV10": {"on_each_member's_sign": {"agree": 6, "disagree": 0}, "on_each_pair's_order": {"agree": 10, "disagree": 2, "too_close_to_tell": 3}, "mean_difference": -0.0392, "mean_absolute_difference_as_percent_of_the_mean_size": 2.4, "mean_absolute_difference_in_changes_between_members_as_percent_of_their_mean_size": 69.3}}}, {"quantity": "the film's energy over the compound's usual crystal, against free O2 at 0 K, in meV per cation", "methods_and_checks": ["Single points, in VASP unless another code is named, on r²SCAN+rVV10 structures that the learned potential PET-MAD searched, at 0 K with static nuclei. One-shot HSE06 is HSE06's energy and levels on r²SCAN+rVV10's orbitals, without self-consistency. It hasn't been checked against measurements. A search with twice the effort, from another seed, found a lower form, by over 0.02 J/m², in 3 of 34 films with an ending or moved ions that keep their phase. The largest gain was 0.09 J/m², or 8% of their mean surface energy. The records give the forms so found, but a film with no such start may have missed as much."], "members": [{"member": "monoclinic (P2₁/c), (-101)", "r²SCAN+rVV10": 598.8, "r²SCAN": 570.7, "PBEsol": 488.4, "LDA": 450.8, "one-shot HSE06": 585.1}, {"member": "monoclinic (P2₁/c), (011)", "r²SCAN+rVV10": 677.9, "r²SCAN": 657.0, "PBEsol": 558.9, "LDA": 507.1, "one-shot HSE06": 690.8}, {"member": "monoclinic (P2₁/c), (110)", "r²SCAN+rVV10": 672.6, "r²SCAN": 649.7, "PBEsol": 554.5, "LDA": 496.3, "one-shot HSE06": 667.7}, {"member": "polar orthorhombic (Pca2₁), (011)", "note": "Its faces have over 11 μC/cm² of uncancelled charge. The bare film that its change counts from is only metastable, 0.37 J/m² over one that has left the phase, in r²SCAN+rVV10.", "r²SCAN+rVV10": 737.5, "r²SCAN": 717.8, "PBEsol": 627.5, "LDA": 571.8, "one-shot HSE06": 740.1}, {"member": "polar orthorhombic (Pca2₁), (101)", "note": "Its faces have over 11 μC/cm² of uncancelled charge. The bare film that its change counts from is only metastable, 0.24 J/m² over one that has left the phase, in r²SCAN+rVV10.", "r²SCAN+rVV10": 713.8, "r²SCAN": 694.9, "PBEsol": 615.1, "LDA": 567.4, "one-shot HSE06": 724.9}, {"member": "polar orthorhombic (Pca2₁), (110)", "r²SCAN+rVV10": 711.7, "r²SCAN": 697.6, "PBEsol": 604.0, "LDA": 537.4, "one-shot HSE06": 718.3}, {"member": "tetragonal (P4₂/nmc), (100)", "note": "A film that we count as having left this phase is 0.17 J/m² lower in r²SCAN+rVV10. Any faces with which it leaves its phase are passed over, so its faces needn't be those that it has at other thicknesses.", "r²SCAN+rVV10": 737.6, "r²SCAN": 723.6, "PBEsol": 636.7, "LDA": 578.2, "one-shot HSE06": 750.2}, {"member": "tetragonal (P4₂/nmc), (112)", "note": "The bare film that its change counts from is only metastable, 0.11 J/m² over one that has left the phase, in r²SCAN+rVV10.", "r²SCAN+rVV10": 704.3, "r²SCAN": 691.1, "PBEsol": 606.4, "LDA": 549.3, "one-shot HSE06": 722.5}], "agreement": {"margin": 3.0, "all methods": {"on_each_member's_sign": {"agree": 8, "disagree": 0}, "on_each_pair's_order": {"agree": 24, "disagree": 1, "too_close_to_tell": 3}}, "r²SCAN against r²SCAN+rVV10": {"on_each_member's_sign": {"agree": 8, "disagree": 0}, "on_each_pair's_order": {"agree": 26, "disagree": 0, "too_close_to_tell": 2}, "mean_difference": -19.0, "mean_absolute_difference_as_percent_of_the_mean_size": 2.7, "mean_absolute_difference_in_changes_between_members_as_percent_of_their_mean_size": 12.0}, "PBEsol against r²SCAN+rVV10": {"on_each_member's_sign": {"agree": 8, "disagree": 0}, "on_each_pair's_order": {"agree": 25, "disagree": 0, "too_close_to_tell": 3}, "mean_difference": -108.0, "mean_absolute_difference_as_percent_of_the_mean_size": 15.5, "mean_absolute_difference_in_changes_between_members_as_percent_of_their_mean_size": 19.5}, "LDA against r²SCAN+rVV10": {"on_each_member's_sign": {"agree": 8, "disagree": 0}, "on_each_pair's_order": {"agree": 25, "disagree": 1, "too_close_to_tell": 2}, "mean_difference": -162.0, "mean_absolute_difference_as_percent_of_the_mean_size": 23.3, "mean_absolute_difference_in_changes_between_members_as_percent_of_their_mean_size": 28.0}, "one-shot HSE06 against r²SCAN+rVV10": {"on_each_member's_sign": {"agree": 8, "disagree": 0}, "on_each_pair's_order": {"agree": 24, "disagree": 1, "too_close_to_tell": 3}, "mean_difference": 5.68, "mean_absolute_difference_as_percent_of_the_mean_size": 1.5, "mean_absolute_difference_in_changes_between_members_as_percent_of_their_mean_size": 24.6}}}, {"quantity": "the film's gap, in eV", "methods_and_checks": ["Single points, in VASP unless another code is named, on r²SCAN+rVV10 structures that the learned potential PET-MAD searched, at 0 K with static nuclei. One-shot HSE06 is HSE06's energy and levels on r²SCAN+rVV10's orbitals, without self-consistency. The crystals' ionisation energies in HSE06, one-shot or self-consistent, against 9 from photoemission on oxides and GaN: 7% off on average (our mark is 10%), and 3 are too large in size; the changes between them are 71% off (mark 50%), and 24 of 27 go the right way. This missed our marks. A search with twice the effort, from another seed, found a lower form, by over 0.02 J/m², in 3 of 34 films with an ending or moved ions that keep their phase. The largest gain was 0.09 J/m², or 8% of their mean surface energy. The records give the forms so found, but a film with no such start may have missed as much. One-shot gaps are wider than self-consistent ones by 10% in TiO2, 32% in CeO2, and within 5% of them in our other compounds that had both."], "members": [{"member": "monoclinic (P2₁/c), (-101)", "r²SCAN+rVV10": 3.22, "one-shot HSE06": 4.54}, {"member": "monoclinic (P2₁/c), (011)", "r²SCAN+rVV10": 3.68, "one-shot HSE06": 4.96}, {"member": "monoclinic (P2₁/c), (110)", "r²SCAN+rVV10": 3.33, "one-shot HSE06": 4.66}, {"member": "polar orthorhombic (Pca2₁), (011)", "note": "Its faces have over 11 μC/cm² of uncancelled charge. The bare film that its change counts from is only metastable, 0.37 J/m² over one that has left the phase, in r²SCAN+rVV10.", "r²SCAN+rVV10": 2.81, "one-shot HSE06": 4.21}, {"member": "polar orthorhombic (Pca2₁), (101)", "note": "Its faces have over 11 μC/cm² of uncancelled charge. The bare film that its change counts from is only metastable, 0.24 J/m² over one that has left the phase, in r²SCAN+rVV10.", "r²SCAN+rVV10": 1.72, "one-shot HSE06": 3.12}, {"member": "polar orthorhombic (Pca2₁), (110)", "r²SCAN+rVV10": 3.37, "one-shot HSE06": 4.78}, {"member": "tetragonal (P4₂/nmc), (100)", "note": "A film that we count as having left this phase is 0.17 J/m² lower in r²SCAN+rVV10. Any faces with which it leaves its phase are passed over, so its faces needn't be those that it has at other thicknesses.", "r²SCAN+rVV10": 3.0, "one-shot HSE06": 4.44}, {"member": "tetragonal (P4₂/nmc), (112)", "note": "The bare film that its change counts from is only metastable, 0.11 J/m² over one that has left the phase, in r²SCAN+rVV10.", "r²SCAN+rVV10": 3.0, "one-shot HSE06": 4.46}], "agreement": {"margin": 0.05, "one-shot HSE06 against r²SCAN+rVV10": {"on_each_member's_sign": {"agree": 8, "disagree": 0}, "on_each_pair's_order": {"agree": 26, "disagree": 0, "too_close_to_tell": 2}, "mean_difference": 1.38, "mean_absolute_difference_as_percent_of_the_mean_size": 45.8, "mean_absolute_difference_in_changes_between_members_as_percent_of_their_mean_size": 11.8}}}, {"quantity": "the crystal's ionisation energy through the film's faces, as their mean, in eV", "methods_and_checks": ["Single points, in VASP unless another code is named, on r²SCAN+rVV10 structures that the learned potential PET-MAD searched, at 0 K with static nuclei. One-shot HSE06 is HSE06's energy and levels on r²SCAN+rVV10's orbitals, without self-consistency. The crystals' ionisation energies in HSE06, one-shot or self-consistent, against 9 from photoemission on oxides and GaN: 7% off on average (our mark is 10%), and 3 are too large in size; the changes between them are 71% off (mark 50%), and 24 of 27 go the right way. This missed our marks. A search with twice the effort, from another seed, found a lower form, by over 0.02 J/m², in 3 of 34 films with an ending or moved ions that keep their phase. The largest gain was 0.09 J/m², or 8% of their mean surface energy. The records give the forms so found, but a film with no such start may have missed as much. One-shot gaps are wider than self-consistent ones by 10% in TiO2, 32% in CeO2, and within 5% of them in our other compounds that had both."], "members": [{"member": "monoclinic (P2₁/c), (-101)", "r²SCAN+rVV10": 8.35, "one-shot HSE06": 9.08}, {"member": "monoclinic (P2₁/c), (011)", "r²SCAN+rVV10": 7.66, "one-shot HSE06": 8.39}, {"member": "monoclinic (P2₁/c), (110)", "r²SCAN+rVV10": 7.89, "one-shot HSE06": 8.62}, {"member": "polar orthorhombic (Pca2₁), (011)", "note": "Its faces have over 11 μC/cm² of uncancelled charge. The bare film that its change counts from is only metastable, 0.37 J/m² over one that has left the phase, in r²SCAN+rVV10."}, {"member": "polar orthorhombic (Pca2₁), (101)", "note": "Its faces have over 11 μC/cm² of uncancelled charge. The bare film that its change counts from is only metastable, 0.24 J/m² over one that has left the phase, in r²SCAN+rVV10."}, {"member": "polar orthorhombic (Pca2₁), (110)", "r²SCAN+rVV10": 8.09, "one-shot HSE06": 8.83}, {"member": "tetragonal (P4₂/nmc), (100)", "note": "A film that we count as having left this phase is 0.17 J/m² lower in r²SCAN+rVV10. Any faces with which it leaves its phase are passed over, so its faces needn't be those that it has at other thicknesses.", "r²SCAN+rVV10": 8.74, "one-shot HSE06": 9.46}, {"member": "tetragonal (P4₂/nmc), (112)", "note": "The bare film that its change counts from is only metastable, 0.11 J/m² over one that has left the phase, in r²SCAN+rVV10.", "r²SCAN+rVV10": 8.71, "one-shot HSE06": 9.44}], "agreement": {"margin": 0.05, "one-shot HSE06 against r²SCAN+rVV10": {"on_each_member's_sign": {"agree": 6, "disagree": 0}, "on_each_pair's_order": {"agree": 14, "disagree": 0, "too_close_to_tell": 1}, "mean_difference": 0.73, "mean_absolute_difference_as_percent_of_the_mean_size": 8.9, "mean_absolute_difference_in_changes_between_members_as_percent_of_their_mean_size": 1.2}}}, {"quantity": "the energy of the change from the bare film, against free O2 at 0 K, in eV for each (O added as a peroxide)", "methods_and_checks": ["Single points, in VASP unless another code is named, on r²SCAN+rVV10 structures that the learned potential PET-MAD searched, at 0 K with static nuclei. One-shot HSE06 is HSE06's energy and levels on r²SCAN+rVV10's orbitals, without self-consistency. It hasn't been checked against measurements. A search with twice the effort, from another seed, found a lower form, by over 0.02 J/m², in 3 of 34 films with an ending or moved ions that keep their phase. The largest gain was 0.09 J/m², or 8% of their mean surface energy. The records give the forms so found, but a film with no such start may have missed as much."], "members": [{"member": "monoclinic (P2₁/c), (-101)", "r²SCAN+rVV10": 0.379, "r²SCAN": 0.443, "PBEsol": 0.315, "LDA": 0.086, "one-shot HSE06": 0.554}, {"member": "monoclinic (P2₁/c), (011)", "r²SCAN+rVV10": 0.386, "r²SCAN": 0.498, "PBEsol": 0.314, "LDA": 0.019, "one-shot HSE06": 0.669}, {"member": "monoclinic (P2₁/c), (110)", "r²SCAN+rVV10": 0.421, "r²SCAN": 0.536, "PBEsol": 0.378, "LDA": 0.07, "one-shot HSE06": 0.68}, {"member": "polar orthorhombic (Pca2₁), (011)", "note": "Its faces have over 11 μC/cm² of uncancelled charge. The bare film that its change counts from is only metastable, 0.37 J/m² over one that has left the phase, in r²SCAN+rVV10.", "r²SCAN+rVV10": 0.349, "r²SCAN": 0.45, "PBEsol": 0.296, "LDA": -0.001, "one-shot HSE06": 0.574}, {"member": "polar orthorhombic (Pca2₁), (101)", "note": "Its faces have over 11 μC/cm² of uncancelled charge. The bare film that its change counts from is only metastable, 0.24 J/m² over one that has left the phase, in r²SCAN+rVV10.", "r²SCAN+rVV10": 0.158, "r²SCAN": 0.253, "PBEsol": 0.125, "LDA": -0.154, "one-shot HSE06": 0.394}, {"member": "polar orthorhombic (Pca2₁), (110)", "r²SCAN+rVV10": 0.347, "r²SCAN": 0.448, "PBEsol": 0.291, "LDA": -0.006, "one-shot HSE06": 0.565}, {"member": "tetragonal (P4₂/nmc), (112)", "note": "The bare film that its change counts from is only metastable, 0.11 J/m² over one that has left the phase, in r²SCAN+rVV10.", "r²SCAN+rVV10": 0.247, "r²SCAN": 0.356, "PBEsol": 0.203, "LDA": -0.094, "one-shot HSE06": 0.489}], "agreement": {"margin": 0.03, "all methods": {"on_each_member's_sign": {"agree": 2, "disagree": 2, "too_close_to_tell": 3}, "on_each_pair's_order": {"agree": 13, "disagree": 1, "too_close_to_tell": 7}}, "r²SCAN against r²SCAN+rVV10": {"on_each_member's_sign": {"agree": 7, "disagree": 0}, "on_each_pair's_order": {"agree": 17, "disagree": 0, "too_close_to_tell": 4}, "mean_difference": 0.0996, "mean_absolute_difference_as_percent_of_the_mean_size": 30.5, "mean_absolute_difference_in_changes_between_members_as_percent_of_their_mean_size": 17.7}, "PBEsol against r²SCAN+rVV10": {"on_each_member's_sign": {"agree": 7, "disagree": 0}, "on_each_pair's_order": {"agree": 15, "disagree": 0, "too_close_to_tell": 6}, "mean_difference": -0.0521, "mean_absolute_difference_as_percent_of_the_mean_size": 16.0, "mean_absolute_difference_in_changes_between_members_as_percent_of_their_mean_size": 15.6}, "LDA against r²SCAN+rVV10": {"on_each_member's_sign": {"agree": 2, "disagree": 2, "too_close_to_tell": 3}, "on_each_pair's_order": {"agree": 15, "disagree": 0, "too_close_to_tell": 6}, "mean_difference": -0.338, "mean_absolute_difference_as_percent_of_the_mean_size": 103.5, "mean_absolute_difference_in_changes_between_members_as_percent_of_their_mean_size": 28.6}, "one-shot HSE06 against r²SCAN+rVV10": {"on_each_member's_sign": {"agree": 7, "disagree": 0}, "on_each_pair's_order": {"agree": 16, "disagree": 0, "too_close_to_tell": 5}, "mean_difference": 0.234, "mean_absolute_difference_as_percent_of_the_mean_size": 71.6, "mean_absolute_difference_in_changes_between_members_as_percent_of_their_mean_size": 38.5}}}, {"quantity": "the mean surface stress, in N/m", "methods_and_checks": ["Single points, in VASP unless another code is named, on r²SCAN+rVV10 structures that the learned potential PET-MAD searched, at 0 K with static nuclei. One-shot HSE06 is HSE06's energy and levels on r²SCAN+rVV10's orbitals, without self-consistency. It hasn't been checked against measurements. A search with twice the effort, from another seed, found a lower form, by over 0.02 J/m², in 3 of 34 films with an ending or moved ions that keep their phase. The largest gain was 0.09 J/m², or 8% of their mean surface energy. The records give the forms so found, but a film with no such start may have missed as much."], "members": [{"member": "monoclinic (P2₁/c), (-101)", "r²SCAN+rVV10": 0.44}, {"member": "monoclinic (P2₁/c), (011)", "r²SCAN+rVV10": -0.07}, {"member": "monoclinic (P2₁/c), (110)", "r²SCAN+rVV10": -2.25}, {"member": "polar orthorhombic (Pca2₁), (011)", "note": "Its faces have over 11 μC/cm² of uncancelled charge. The bare film that its change counts from is only metastable, 0.37 J/m² over one that has left the phase, in r²SCAN+rVV10."}, {"member": "polar orthorhombic (Pca2₁), (101)", "note": "Its faces have over 11 μC/cm² of uncancelled charge. The bare film that its change counts from is only metastable, 0.24 J/m² over one that has left the phase, in r²SCAN+rVV10."}, {"member": "polar orthorhombic (Pca2₁), (110)", "r²SCAN+rVV10": -2.35}, {"member": "tetragonal (P4₂/nmc), (100)", "note": "A film that we count as having left this phase is 0.17 J/m² lower in r²SCAN+rVV10. Any faces with which it leaves its phase are passed over, so its faces needn't be those that it has at other thicknesses.", "r²SCAN+rVV10": 0.75}, {"member": "tetragonal (P4₂/nmc), (112)", "note": "The bare film that its change counts from is only metastable, 0.11 J/m² over one that has left the phase, in r²SCAN+rVV10.", "r²SCAN+rVV10": 0.5}]}, {"quantity": "the vacuum's level beside the polarisation's negative face, over that beside its positive one, in eV", "methods_and_checks": ["Single points, in VASP unless another code is named, on r²SCAN+rVV10 structures that the learned potential PET-MAD searched, at 0 K with static nuclei. One-shot HSE06 is HSE06's energy and levels on r²SCAN+rVV10's orbitals, without self-consistency. It hasn't been checked against measurements. A search with twice the effort, from another seed, found a lower form, by over 0.02 J/m², in 3 of 34 films with an ending or moved ions that keep their phase. The largest gain was 0.09 J/m², or 8% of their mean surface energy. The records give the forms so found, but a film with no such start may have missed as much."], "members": [{"member": "polar orthorhombic (Pca2₁), (011)", "note": "Its faces have over 11 μC/cm² of uncancelled charge. The bare film that its change counts from is only metastable, 0.37 J/m² over one that has left the phase, in r²SCAN+rVV10.", "r²SCAN+rVV10": 1.04, "r²SCAN": 1.04, "PBEsol": 0.95, "LDA": 0.96}, {"member": "polar orthorhombic (Pca2₁), (101)", "note": "Its faces have over 11 μC/cm² of uncancelled charge. The bare film that its change counts from is only metastable, 0.24 J/m² over one that has left the phase, in r²SCAN+rVV10.", "r²SCAN+rVV10": 1.95, "r²SCAN": 1.95, "PBEsol": 1.81, "LDA": 1.82}], "agreement": {"margin": 0.05, "all methods": {"on_each_member's_sign": {"agree": 2, "disagree": 0}, "on_each_pair's_order": {"agree": 1, "disagree": 0}}, "r²SCAN against r²SCAN+rVV10": {"on_each_member's_sign": {"agree": 2, "disagree": 0}, "on_each_pair's_order": {"agree": 1, "disagree": 0}, "mean_difference": 0.0, "mean_absolute_difference_as_percent_of_the_mean_size": 0.0, "mean_absolute_difference_in_changes_between_members_as_percent_of_their_mean_size": 0.0}, "PBEsol against r²SCAN+rVV10": {"on_each_member's_sign": {"agree": 2, "disagree": 0}, "on_each_pair's_order": {"agree": 1, "disagree": 0}, "mean_difference": -0.115, "mean_absolute_difference_as_percent_of_the_mean_size": 7.7, "mean_absolute_difference_in_changes_between_members_as_percent_of_their_mean_size": 5.5}, "LDA against r²SCAN+rVV10": {"on_each_member's_sign": {"agree": 2, "disagree": 0}, "on_each_pair's_order": {"agree": 1, "disagree": 0}, "mean_difference": -0.105, "mean_absolute_difference_as_percent_of_the_mean_size": 7.0, "mean_absolute_difference_in_changes_between_members_as_percent_of_their_mean_size": 5.5}}}, {"quantity": "the polar shift in the film's middle, as a percentage of the crystal's", "methods_and_checks": ["Single points, in VASP unless another code is named, on r²SCAN+rVV10 structures that the learned potential PET-MAD searched, at 0 K with static nuclei. One-shot HSE06 is HSE06's energy and levels on r²SCAN+rVV10's orbitals, without self-consistency. It hasn't been checked against measurements. A search with twice the effort, from another seed, found a lower form, by over 0.02 J/m², in 3 of 34 films with an ending or moved ions that keep their phase. The largest gain was 0.09 J/m², or 8% of their mean surface energy. The records give the forms so found, but a film with no such start may have missed as much."], "members": [{"member": "polar orthorhombic (Pca2₁), (011)", "note": "Its faces have over 11 μC/cm² of uncancelled charge. The bare film that its change counts from is only metastable, 0.37 J/m² over one that has left the phase, in r²SCAN+rVV10.", "r²SCAN+rVV10": 56.0}, {"member": "polar orthorhombic (Pca2₁), (101)", "note": "Its faces have over 11 μC/cm² of uncancelled charge. The bare film that its change counts from is only metastable, 0.24 J/m² over one that has left the phase, in r²SCAN+rVV10.", "r²SCAN+rVV10": 51.0}, {"member": "polar orthorhombic (Pca2₁), (110)", "r²SCAN+rVV10": 97.0}]}]}